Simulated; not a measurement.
{"formula": "Ca3Ag8", "space_group": "C2/m", "property": "Bader charges", "method": {"name": "r²SCAN, with Bader's analysis of the density", "program": "our DFT code", "known_error": "In our tests on over 100 crystals, our DFT code's and VASP's mean charges of an element differed by 0.01 e in the median, and by about 0.3 e at most, in perchlorates, where our DFT code's match a calculation with all the electrons."}, "notes": ["Sites are numbered by element in the order of the structure's list, and are given only where an element's atoms differ by 0.05 e or more.", "A Bader charge is not an oxidation state: in a salt it's usually smaller, and in an alloy it also counts how the atoms share the space.", "Our own script averages the atoms' charges, and gives any maximum of the density on a bond between two like atoms of a non-metal or metalloid to those atoms.", "Electrons between the atoms, as in an electride, count as an atom's unless the density has a maximum there."], "caution": "The crystal's structure or ground state is in some doubt; see the notes after the results.", "values": {"mean_charges_e": {"Ca": 1.41, "Ag": -0.53}, "charges_of_unlike_sites_e": {"Ag1": -0.53, "Ag2": -0.72, "Ag3": -0.34, "Ag4": -0.51}, "mean_basin_volumes_Å3": {"Ca": 14.4, "Ag": 25.0}}, "structure": {"cell": {"a": 8.186, "b": 4.699, "c": 12.958, "beta": 102.32}, "sites": [["Ca", "2a", 0, 0, 0], ["Ca", "4i", 0.4504, 0, 0.3559], ["Ag", "4i", 0.0778, 0, 0.2369], ["Ag", "4i", 0.1594, 0, 0.4794], ["Ag", "4i", 0.2797, 0, 0.8361], ["Ag", "4i", 0.3725, 0, 0.1187]], "relaxed_in": "r²SCAN", "starting_structure": "a calculated one from the Alexandria database"}, "ground_state": {"method": "r²SCAN", "program": "our DFT code", "energy_above_hull_meV_per_atom": 52, "magnetic_order": "none"}, "notes_on_the_results": {"notes": ["The remaining notes are on the crystal's structure and ground state.", "The crystal's structure is within 0.1 Å of space group R-3m.", "Another structure of this formula, one from the Materials Project in space group Im-3m, lies 14 meV per atom below the crystal."]}, "run_times": {"this_property": ["Our DFT code, r²SCAN single point with Bader charges (11 atoms, 384 k-points): 96 s on 16 vCPUs (Intel Xeon)."]}}